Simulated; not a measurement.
{"formula": "Sr3Ti2O7", "space_group": "I4/mmm", "property": "the gap in a hybrid whose share of exact exchange follows the crystal's screening", "method": {"name": "a dielectric-dependent hybrid, starting from the crystal as relaxed in r²SCAN", "program": "dft", "run_in": "DD-r²SCANH with spin–orbit coupling", "in_general": "DD-r²SCANH is r²SCAN with a share 1/ε∞ of exact exchange at every range. Elements beyond Ni bring spin–orbit coupling, except beside some lanthanides. Zero-point motion, narrowing wide gaps by up to 1 eV, is omitted. Allowing for both, over 39 solids (Riemelmoser et al., 2026, Nat. Commun. 17, 8323) its mean error was 0.1 eV for gaps under 4.5 eV and 0.4 above. HSE06 rivals it only below 2 eV. The DFT code gives the permittivity and the levels, and our own scripts find the band edges among them.", "caveats": ["This hybrid has no fitted number, but its authors chose r²SCAN as its base by agreement with measured band gaps, and this crystal may have been among those compared."]}, "notes": ["The DFT code calculated the crystal as relaxed in r²SCAN, with no atom moved, in the dielectric-dependent hybrid DD-r²SCANH, which here is r²SCAN with 20.4% exact exchange at every range."], "structure": {"cell": {"a": 3.902, "c": 20.343}, "sites": [["Sr", "2a", 0, 0, 0], ["Sr", "4e", 0, 0, 0.1843], ["Ti", "4e", 0, 0, 0.4024], ["O", "2b", 0, 0, 0.5], ["O", "4e", 0, 0, 0.3064], ["O", "8g", 0, 0.5, 0.0961]], "relaxed_in": "r²SCAN", "starting_structure": "a measured one from the Crystallography Open Database"}, "values": {"band_gap_by_DD-r²SCANH_in_eV": 4.08, "excess_of_the_least_direct_gap_over_the_band_gap_by_DD-r²SCANH_in_eV": 0.26, "electronic_permittivity_by_r²SCAN": 4.9}, "notes_on_the_results": {"notes": ["That share is the inverse of the electronic permittivity, which by perturbation theory in r²SCAN is 4.90, the mean of the principal values 4.77, 4.97 and 4.97.", "Band gap in DD-r²SCANH, with spin–orbit coupling: 4.08 eV, indirect, from the zone-boundary point k = (0.5, 0.5, 0) to Γ. The least direct gap is 4.35 eV, at Γ. Without the coupling the band gap is the same. Here k is in the reciprocal axes of the conventional cell."]}, "run_times": {"this_calculation": ["r²SCAN DFPT permittivity and Born charges with their ground state (12 atoms, 100 k-points, further k-points of its own for the field's response): 11 s on 16 vCPUs (AMD EPYC).", "r²SCAN-based global hybrid single point with band energies (12 atoms, 64 k-points, bands at 4 k-points): 8.8 min on 16 vCPUs (AMD EPYC).", "r²SCAN+SOC single point with band energies (12 atoms, 49 k-points, with a search for the band edges over many further k-points): 9 s on 16 vCPUs (AMD EPYC).", "r²SCAN-based global hybrid+SOC single point (12 atoms, 64 k-points): 66 min on 16 vCPUs (Intel Xeon).", "Together these used 20 vCPU-hours."]}}